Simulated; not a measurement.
{"formula": "Y2Sc4Ni3C3", "space_group": "C2/c", "property": "Bader charges", "method": {"name": "r²SCAN, with Bader's analysis of the density", "program": "our DFT code", "known_error": "In our tests on over 100 crystals, our DFT code's and VASP's mean charges of an element differed by 0.01 e in the median, and by about 0.3 e at most, in perchlorates, where our DFT code's match a calculation with all the electrons."}, "notes": ["A Bader charge is not an oxidation state: in a salt it's usually smaller, and in an alloy it also counts how the atoms share the space.", "Our own script averages the atoms' charges, and gives any maximum of the density on a bond between two like atoms of a non-metal or metalloid to those atoms.", "Electrons between the atoms, as in an electride, count as an atom's unless the density has a maximum there."], "structure": {"cell": {"a": 10.068, "b": 5.813, "c": 13.448, "beta": 105.17}, "sites": [["Y", "8f", 0.0413, 0.0817, 0.8836], ["Sc", "8f", 0.1148, 0.412, 0.0908], ["Sc", "8f", 0.22, 0.4194, 0.4092], ["Ni", "4e", 0, 0.4107, 0.25], ["Ni", "8f", 0.2497, 0.1655, 0.2503], ["C", "4c", 0.25, 0.25, 0], ["C", "8f", 0.0851, 0.2542, 0.5007]], "relaxed_in": "r²SCAN", "starting_structure": "a calculated one from the Open Quantum Materials Database"}, "values": {"mean_charges_e": {"Y": 1.74, "Sc": 1.6, "Ni": -1.13, "C": -2.17}, "mean_basin_volumes_Å3": {"Y": 15.6, "Sc": 10.2, "Ni": 22.2, "C": 17.1}}, "ground_state": {"method": "r²SCAN", "program": "our DFT code", "energy_above_hull_meV_per_atom": 98, "magnetic_order": "none"}, "run_times": {"this_property": ["Our DFT code, r²SCAN single point with Bader charges (24 atoms, 240 k-points): 1.8 min on 16 vCPUs (Intel Xeon)."]}}